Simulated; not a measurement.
{"formula": "AgCu3F6", "space_group": "C2/m", "property": "lattice thermal conductivity", "of": {"temperature_K": 600}, "method": {"name": "the phonons' Boltzmann equation with three-phonon, four-phonon and isotope scattering but none by electrons or spins, and wave-like tunnelling between branches, on forces from r²SCAN", "program": "The DFT code, phono3py 4.13 and FourPhonon 1.3, with our own scripts for the force constants", "known_error": "In our tests near 300 K, some in PBEsol, crystals that were too anharmonic for this method or had imaginary modes came out at 0.3 to 4 times the measured value."}, "notes": ["The crystal is taken as perfectly ordered, and any mixing of its elements on one kind of site, as in a solid solution, would usually lower the conductivity, and greatly if their masses differ widely.", "An element's sites are numbered in the order in which the structure lists them.", "The supercells' electrons are smeared by 0.2 eV, which weakens any anomaly that comes from the Fermi surface.", "Wavevectors q are in the reciprocal axes of the conventional cell.", "The remaining notes are on the crystal's structure and ground state.", "Without a U, r²SCAN can turn an insulating oxide or halide with moments into a metal.", "r²SCAN can give a metal moments that are too large, or that the real one lacks, and can choose the wrong order."], "caution": "Some of these results are doubtful; see the notes after them.", "values": {"conductivity_W_per_m_K": null}, "structure": {"cell": {"a": 10.783, "b": 7.244, "c": 3.197, "beta": 92.26}, "sites": [["Ag", "2a", 0, 0, 0], ["Cu", "2b", 0, 0.5, 0], ["Cu", "4f", 0.25, 0.25, 0.5], ["F", "4i", 0.1835, 0, 0.474], ["F", "8j", 0.1204, 0.3075, 0.8974]], "relaxed_in": "r²SCAN", "starting_structure": "a calculated one from the Alexandria database"}, "ground_state": {"method": "r²SCAN", "program": "dft", "energy_above_hull_meV_per_atom": 73, "magnetic_order": "ferromagnetic", "kind_of_order_is_decided_in_this_method": false}, "notes_on_the_results": {"notes": ["The conductivity isn't settled, since in displacements as large as thermal motion's at 600 K the cubic forces are 41.3% of the harmonic ones, and we trust force constants of the lattice at rest only up to 30%. The fitted force constants give no imaginary phonon.", "Its phonons' widths are on average 25.3% of their frequencies, counting none as over 100%, where we trust this perturbation theory only up to 8%. Without four-phonon scattering, whose calculated rates are unsure once they are so high, the mean width would be 14.2%. The solution itself came to 1.01 W/(m K), as a mean over directions. That and the figures below may be far off, and count as no values. In our tests, crystals that were too anharmonic mostly came out at 0.4 to 0.9 times their measured conductivities, but CuI at 4 times. The force constants were fitted to the forces in 36 randomly displaced supercells, without the long-range forces of Born charges, which need a gap.", "By direction, the solution came to 1.12 W/(m K) along a, 1.27 along b and 0.66 along c, and its principal values are 0.41, 1.27 and 1.33. The lowest lies 29° from the normal to a and b.", "The forces are those of the ferromagnetic state that was calculated, at 0 K. Heat that the spins carry is left out, and so is their scattering of phonons. That scattering would lower the lattice's part, above all where the spins are disordered. In r²SCAN the crystal has no gap, or one of under 0.1 eV. Heat that electrons carry, which is most of a good metal's, is left out, and so is their scattering of phonons. In our test, InAs, InSb and black phosphorus, whose calculated gaps are under 0.1 eV, came within 13% of their measured conductivities. Cu, TiC and θ-TaN came within 15% of the lattice's part in published calculations that have that scattering, but W was 4 times as high. Al was about 2 to 3.5 times as high as published even without it. TiN, HfN, TaC and NbC, which were checked for their high values, were 4 to 9 times as high as published lattice parts.", "The heat capacity is 3.23 MJ/(m³ K). In displacements as large as classical thermal motion's, the cubic forces are 41% of the harmonic ones. The strongest bonds set that figure, which says little of a loosely held atom. Over all the modes, most of which carry little heat, the phonons' widths are on average 25.3% of their frequencies, and would be 14.2% without four-phonon scattering. Four-phonon collisions make 34% of the scattering of those that carry the heat.", "Half of the heat is carried by phonons below 68 cm⁻¹, and nine tenths below 350, in a spectrum that reaches 484. Half is carried by free paths of over 0.57 nm, in modes that hold 5.3% of the heat capacity. Half is carried by phonons that are faster than 1.7 km/s, and half by those that live longer than 0.41 ps. These medians follow whichever modes still carry the heat, so more scattering can raise them. Those figures are of the mean over directions. In the worst one, half of the heat is carried by modes that hold 1.4% of the heat capacity, and the carriers' velocities have a median component that way of 0.96 km/s, and their lifetimes a median of 0.70 ps. In the best, those are 4.0%, 1.5 km/s and 0.34 ps.", "By frequency, in steps of 50 cm⁻¹ from zero, the shares of the heat are 42, 19, 9, 7, 7, 3, 4, 4 and 4%, with 1% above 450. By branch, counted from the lowest at each wavevector, the first 6 carry 17, 20, 12, 3, 4 and 3%, and the other 24 together 41%.", "These are the 8 modes with the largest shares of the heat on this mesh of 910 wavevectors, each with its number of equivalent wavevectors, its frequency, speed and lifetime, and their joint share: branch 3 at q = (0, 1/7, 0), ×2, 36 cm⁻¹, 5.2 km/s, 1.6 ps, 1.5%; branch 3 at q = (0, 0, 1/13), ×2, 27 cm⁻¹, 3.4 km/s, 2.8 ps, 1.4%; branch 3 at q = (1/5, 0, 0), ×2, 31 cm⁻¹, 4.9 km/s, 1.7 ps, 1.3%; branch 2 at q = (1/5, 1/7, 0), ×4, 21 cm⁻¹, 2.3 km/s, 4.0 ps, 1.3%; branch 3 at q = (0, 1/7, 1/13), ×4, 41 cm⁻¹, 4.2 km/s, 1.1 ps, 1.2%; branch 3 at q = (1/5, 1/7, 1/13), ×4, 47 cm⁻¹, 4.2 km/s, 1.2 ps, 1.2%; branch 2 at q = (1/5, 0, 0), ×2, 15 cm⁻¹, 2.4 km/s, 6.0 ps, 1.0%; branch 1 at q = (1/5, 0, 1/13), ×2, 14 cm⁻¹, 1.9 km/s, 9.1 ps, 1.0%. The modes nearest Γ also stand for the longer waves that the mesh misses, so their shares, and those of the lowest frequencies, depend on the mesh. The four-phonon rates are sampled at random, so the lifetime and share of a mode that is scattered mostly that way can be far off.", "It would be 24% higher without four-phonon scattering, the same with one isotope of each element, and 1% lower by relaxation times, which treat every collision as resisting the flow. Tunnelling between modes gives 62% of it, or 0.62 W/(m K), which is left out of the shares of the heat above. Our own correction for the longest sound waves, which phono3py's mesh samples poorly, gives 3% of the conductivity. In grains of 100 nm, whose walls scatter every phonon, it is 1.00 W/(m K), or 99% as much. That includes 0.62 W/(m K) of tunnelling, which was calculated again with the walls' scattering added to the modes' widths. Of the heat in those grains, tunnelling aside, half is carried below 71 cm⁻¹ and nine tenths below 354, and the lowest three branches carry 47%. With tunnelling, the conductivity within such a grain is 1.11 W/(m K) along a, 1.26 along b and 0.65 along c. Tunnelling isn't calculated again for the mean values without four-phonon scattering and with one isotope of each element, but is held at 0.62 W/(m K).", "By the fitted force constants, the lowest optical mode at Γ is 51 cm⁻¹, moving the atoms mostly along c, with 72% of its kinetic energy on Ag and 20% on Cu (11% on Cu1); and the lowest mode of the waves that double the cell, at q = (1, 0, 1/2), is 17 cm⁻¹, with 57% of its kinetic energy on Ag, 26% on Cu (18% on Cu2) and 16% on F. Under 40 cm⁻¹ the fit can be off by tens of cm⁻¹, and can hide a weak instability. A mode can be low because its atoms are heavy, so these shares needn't show which atom is held most loosely.", "At 600 K its phonons are strongly damped. Heat then also shifts their frequencies, which is left out, and can change the value by a third or more.", "In its harmonic spectrum, by frozen waves, a mode at Γ or on the zone's boundary is too soft, beside the calculation's noise, to be sure of its frequency or that it's real.", "The remaining notes are on the crystal's structure and ground state.", "The crystal's relaxation began in space group Cmmm with 10 atoms in the primitive cell, and didn't keep that symmetry.", "The magnetic order is undecided, since the lowest states are too close to rank with confidence.", "The ground state's Fermi level lies about 0.3 eV above a gap of about 0.6 eV, with 1 electron between them for every 10 atoms."]}, "run_times": {"this_property": ["Drawing of randomly displaced supercells: 2 s on 4 vCPUs (AMD EPYC).", "r²SCAN single point, 40 runs (spin-polarised): from 82 s (120 atoms, 2×2×2 k-mesh) to 9.5 min (200 atoms, 16 k-points) on 16 vCPUs, summing to 3.2 h.", "phono3py and FourPhonon, phonon Boltzmann transport with three-phonon scattering and randomly sampled four-phonon processes, after a fit of force constants to given forces (10 atoms, 910 three-phonon q-points): 6.5 min on 16 vCPUs (AMD EPYC).", "Together these used 52 vCPU-hours."]}}